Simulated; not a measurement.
{"material": "amorphous Al₀.₉Hf₀.₁O₁.₅₅ on GaN", "family": "amorphous insulators on GaN and silicon carbide", "design": {"channel": "GaN", "host": "Al", "guest": "Hf", "share": 0.1, "nitrogen": 0}, "what": "one periodic stack of amorphous Al₀.₉Hf₀.₁O₁.₅₅ and GaN(0001), with two interfaces", "formula": "Al44Ga120Hf5H18N120O85", "method": "Quenched from the melt with the learned potential PET-MAD, and partly relaxed in r²SCAN with the channel's inner planes held. The barriers use this stack's line-up, HSE06 edges for the channel, and dielectric-dependent PBE0 edges for the vibrating glass. The channel is two mirrored halves, whose backs are capped with hydrogen and face each other across a gap.", "check_against_measurements": {"summary": "Barriers for holes were compared with 18 photoemission values from three groups, mostly of simple oxides on GaN. A change of insulator within one group's values was 0.63 eV off, against 1.03 eV for predicting no change, but among the metal oxides alone it was hardly better than predicting no change. Barriers for electrons failed the same check (1.6 eV off, no better than no change), and oxynitrides, the interface's own dipole and the other properties are unchecked.", "properties": {"barrier for holes": {"bar": "missed, with an error in a change of 0.63 eV, where 0.5 was allowed and predicting no change gives 1.03", "least_change_taken_as_resolved": "0.65 eV"}}, "failed": {"barrier for electrons": "an error in a change of 1.63 eV, against a bar of 0.50 and 1.60 for predicting no change"}}, "known_limit": "Against 12 measured cases on GaN and SiC, ten of this method's conduction edges were within about 0.8 eV, as often high as low. MgO's was about 3 eV too low, and that of an oxide of Al and Ti 1.5 eV too high. So a change in the barrier for electrons between insulators was no better than predicting none.", "caveats": ["By our own rule, a cell is partly crystallised if its cations' strongest Bragg peak is over half a perfect crystal's. Glassy ones have 0.15 to 0.4 of it, and some lie between.", "The hybrid's gaps of these glasses can miss those of real films by about 2 eV either way. Silica's is 9.9 eV against a measured 8.9 (Afanas'ev and Stesmans, 2000), and MgO's barriers on GaN are 2.3 eV for holes and 0.1 for electrons, against a measured 1.2 and 2.8 (Supardan and colleagues, 2019)."], "against_photoemission": "This very pair wasn't compared. In the check's Al₂O₃ on GaN, the insulator's conduction edge over the channel's valence edge is 0.13 eV above the median of 3 series of measurements (whose values span 0.8 eV), and the barrier for holes is within 0.1 eV of the median of 2 series of measurements (whose values span 0.8 eV). This design may miss by another amount.", "quench_ps": 13.8, "partly_crystallised": false, "strongest_bragg_peak_of_the_cations": 0.304, "barriers_ev": {"electrons": 2.482, "holes": 1.47}, "r2scan_gap_at_one_k_point_ev": 2.265, "largest_force_left_ev_angstrom": 0.072, "structure_from_learned_potential": {"lattice_angstrom": [[9.567, 5.524, 0.0], [-9.567, 5.524, 0.0], [0.0, 0.0, 45.422]], "sites_fractional": [["Ga", 0.9987, 0.4986, 0.615], ["Ga", 0.166, 0.834, 0.6148], ["Ga", 0.0057, 0.997, 0.6177], ["Ga", 0.1708, 0.3304, 0.6179], ["Ga", 0.3317, 0.6658, 0.6147], ["Ga", 0.3442, 0.1601, 0.6172], ["Ga", 0.4999, 0.4876, 0.6159], ["Ga", 0.6657, 0.8263, 0.6188], ["Ga", 0.5026, 0.994, 0.6231], ["Ga", 0.6721, 0.3292, 0.6153], ["Ga", 0.8269, 0.6615, 0.6174], ["Ga", 0.8357, 0.159, 0.6208], ["N", 0.1639, 0.664, 0.6017], ["N", 0.3387, 0.9914, 0.6032], ["N", 0.1742, 0.1642, 0.6041], ["N", 0.3344, 0.4968, 0.6041], ["N", 0.503, 0.8314, 0.6038], ["N", 0.5044, 0.3267, 0.601], ["N", 0.6626, 0.6611, 0.603], ["N", 0.8354, 0.9943, 0.6052], ["N", 0.6692, 0.158, 0.6057], ["N", 0.8334, 0.4992, 0.6021], ["N", 0.9948, 0.8279, 0.6033], ["N", 0.9999, 0.3285, 0.6052], ["Ga", 0.1663, 0.6666, 0.5594], ["Ga", 0.3355, 0.9993, 0.5606], ["Ga", 0.1681, 0.1663, 0.5608], ["Ga", 0.3335, 0.4995, 0.5604], ["Ga", 0.5012, 0.8346, 0.561], ["Ga", 0.5004, 0.3324, 0.5593], ["Ga", 0.6662, 0.6665, 0.5604], ["Ga", 0.8332, 0.9991, 0.5614], ["Ga", 0.6663, 0.1638, 0.5616], ["Ga", 0.833, 0.5003, 0.5597], ["Ga", 0.9988, 0.8325, 0.5602], ["Ga", 0.9994, 0.3318, 0.561], ["N", 0.0, 0.5, 0.5464], ["N", 0.1667, 0.8333, 0.5464], ["N", 0.0, 0.0, 0.5464], ["N", 0.1667, 0.3333, 0.5464], ["N", 0.3333, 0.6667, 0.5464], ["N", 0.3333, 0.1667, 0.5464], ["N", 0.5, 0.5, 0.5464], ["N", 0.6667, 0.8333, 0.5464], ["N", 0.5, 0.0, 0.5464], ["N", 0.6667, 0.3333, 0.5464], ["N", 0.8333, 0.6667, 0.5464], ["N", 0.8333, 0.1667, 0.5464], ["Ga", 0.0, 0.5, 0.5033], ["Ga", 0.1667, 0.8333, 0.5033], ["Ga", 0.0, 0.0, 0.5033], ["Ga", 0.1667, 0.3333, 0.5033], ["Ga", 0.3333, 0.6667, 0.5033], ["Ga", 0.3333, 0.1667, 0.5033], ["Ga", 0.5, 0.5, 0.5033], ["Ga", 0.6667, 0.8333, 0.5033], ["Ga", 0.5, 0.0, 0.5033], ["Ga", 0.6667, 0.3333, 0.5033], ["Ga", 0.8333, 0.6667, 0.5033], ["Ga", 0.8333, 0.1667, 0.5033], ["N", 0.1667, 0.6667, 0.4893], ["N", 0.3333, 1.0, 0.4893], ["N", 0.1667, 0.1667, 0.4893], ["N", 0.3333, 0.5, 0.4893], ["N", 0.5, 0.8333, 0.4893], ["N", 0.5, 0.3333, 0.4893], ["N", 0.6667, 0.6667, 0.4893], ["N", 0.8333, 1.0, 0.4893], ["N", 0.6667, 0.1667, 0.4893], ["N", 0.8333, 0.5, 0.4893], ["N", 0.0, 0.8333, 0.4893], ["N", 1.0, 0.3333, 0.4893], ["Ga", 0.1667, 0.6667, 0.4462], ["Ga", 0.3333, 1.0, 0.4462], ["Ga", 0.1667, 0.1667, 0.4462], ["Ga", 0.3333, 0.5, 0.4462], ["Ga", 0.5, 0.8333, 0.4462], ["Ga", 0.5, 0.3333, 0.4462], ["Ga", 0.6667, 0.6667, 0.4462], ["Ga", 0.8333, 1.0, 0.4462], ["Ga", 0.6667, 0.1667, 0.4462], ["Ga", 0.8333, 0.5, 0.4462], ["Ga", 0.0, 0.8333, 0.4462], ["Ga", 1.0, 0.3333, 0.4462], ["N", 0.0, 0.5, 0.4321], ["N", 0.1667, 0.8333, 0.4321], ["N", 0.0, 0.0, 0.4321], ["N", 0.1667, 0.3333, 0.4321], ["N", 0.3333, 0.6667, 0.4321], ["N", 0.3333, 0.1667, 0.4321], ["N", 0.5, 0.5, 0.4321], ["N", 0.6667, 0.8333, 0.4321], ["N", 0.5, 0.0, 0.4321], ["N", 0.6667, 0.3333, 0.4321], ["N", 0.8333, 0.6667, 0.4321], ["N", 0.8333, 0.1667, 0.4321], ["Ga", 0.0, 0.5, 0.389], ["Ga", 0.1667, 0.8333, 0.389], ["Ga", 0.0, 0.0, 0.389], ["Ga", 0.1667, 0.3333, 0.389], ["Ga", 0.3333, 0.6667, 0.389], ["Ga", 0.3333, 0.1667, 0.389], ["Ga", 0.5, 0.5, 0.389], ["Ga", 0.6667, 0.8333, 0.389], ["Ga", 0.5, 0.0, 0.389], ["Ga", 0.6667, 0.3333, 0.389], ["Ga", 0.8333, 0.6667, 0.389], ["Ga", 0.8333, 0.1667, 0.389], ["N", 0.1667, 0.6667, 0.3749], ["N", 0.3333, 1.0, 0.3749], ["N", 0.1667, 0.1667, 0.3749], ["N", 0.3333, 0.5, 0.3749], ["N", 0.5, 0.8333, 0.3749], ["N", 0.5, 0.3333, 0.3749], ["N", 0.6667, 0.6667, 0.3749], ["N", 0.8333, 1.0, 0.3749], ["N", 0.6667, 0.1667, 0.3749], ["N", 0.8333, 0.5, 0.3749], ["N", 0.0, 0.8333, 0.3749], ["N", 1.0, 0.3333, 0.3749], ["H", 0.3333, 1.0, 0.3524], ["H", 0.1667, 0.1667, 0.3524], ["H", 0.3333, 0.5, 0.3524], ["H", 0.5, 0.8333, 0.3524], ["H", 0.6667, 0.6667, 0.3524], ["H", 0.6667, 0.1667, 0.3524], ["H", 0.8333, 0.5, 0.3524], ["H", 0.0, 0.8333, 0.3524], ["H", 1.0, 0.3333, 0.3524], ["Ga", 0.0028, 0.497, 0.9996], ["Ga", 0.164, 0.8306, 0.0006], ["Ga", 0.0081, 0.0058, 0.9988], ["Ga", 0.1684, 0.3343, 0.0019], ["Ga", 0.3365, 0.672, 0.0008], ["Ga", 0.3331, 0.1692, 0.0013], ["Ga", 0.5005, 0.4998, 0.0007], ["Ga", 0.6679, 0.8318, 0.9987], ["Ga", 0.5045, 0.9988, 0.9991], ["Ga", 0.6613, 0.3305, 0.0004], ["Ga", 0.8327, 0.671, 0.9975], ["Ga", 0.8342, 0.1686, 0.0011], ["N", 0.1663, 0.6657, 0.0145], ["N", 0.3349, 0.9986, 0.0121], ["N", 0.167, 0.1674, 0.0157], ["N", 0.3351, 0.504, 0.0137], ["N", 0.5043, 0.8349, 0.0145], ["N", 0.5003, 0.3343, 0.0156], ["N", 0.6682, 0.6673, 0.014], ["N", 0.8362, 0.0, 0.012], ["N", 0.6662, 0.1664, 0.0147], ["N", 0.8339, 0.5012, 0.011], ["N", 0.9994, 0.8348, 0.0137], ["N", 0.0001, 0.3331, 0.0153], ["Ga", 0.1666, 0.6663, 0.0573], ["Ga", 0.334, 0.9998, 0.0565], ["Ga", 0.1663, 0.1662, 0.0578], ["Ga", 0.3339, 0.5007, 0.0572], ["Ga", 0.501, 0.8338, 0.0572], ["Ga", 0.5002, 0.3336, 0.0578], ["Ga", 0.6674, 0.667, 0.0568], ["Ga", 0.8339, 0.9996, 0.0563], ["Ga", 0.6663, 0.1665, 0.0573], ["Ga", 0.8336, 0.5007, 0.056], ["Ga", 0.9995, 0.8335, 0.0567], ["Ga", 0.9999, 0.3335, 0.0577], ["N", 0.0, 0.5, 0.0713], ["N", 0.1667, 0.8333, 0.0713], ["N", 0.0, 0.0, 0.0713], ["N", 0.1667, 0.3333, 0.0713], ["N", 0.3333, 0.6667, 0.0713], ["N", 0.3333, 0.1667, 0.0713], ["N", 0.5, 0.5, 0.0713], ["N", 0.6667, 0.8333, 0.0713], ["N", 0.5, 0.0, 0.0713], ["N", 0.6667, 0.3333, 0.0713], ["N", 0.8333, 0.6667, 0.0713], ["N", 0.8333, 0.1667, 0.0713], ["Ga", 0.0, 0.5, 0.1144], ["Ga", 0.1667, 0.8333, 0.1144], ["Ga", 0.0, 0.0, 0.1144], ["Ga", 0.1667, 0.3333, 0.1144], ["Ga", 0.3333, 0.6667, 0.1144], ["Ga", 0.3333, 0.1667, 0.1144], ["Ga", 0.5, 0.5, 0.1144], ["Ga", 0.6667, 0.8333, 0.1144], ["Ga", 0.5, 0.0, 0.1144], ["Ga", 0.6667, 0.3333, 0.1144], ["Ga", 0.8333, 0.6667, 0.1144], ["Ga", 0.8333, 0.1667, 0.1144], ["N", 0.1667, 0.6667, 0.1284], ["N", 0.3333, 1.0, 0.1284], ["N", 0.1667, 0.1667, 0.1284], ["N", 0.3333, 0.5, 0.1284], ["N", 0.5, 0.8333, 0.1284], ["N", 0.5, 0.3333, 0.1284], ["N", 0.6667, 0.6667, 0.1284], ["N", 0.8333, 1.0, 0.1284], ["N", 0.6667, 0.1667, 0.1284], ["N", 0.8333, 0.5, 0.1284], ["N", 0.0, 0.8333, 0.1284], ["N", 1.0, 0.3333, 0.1284], ["Ga", 0.1667, 0.6667, 0.1715], ["Ga", 0.3333, 1.0, 0.1715], ["Ga", 0.1667, 0.1667, 0.1715], ["Ga", 0.3333, 0.5, 0.1715], ["Ga", 0.5, 0.8333, 0.1715], ["Ga", 0.5, 0.3333, 0.1715], ["Ga", 0.6667, 0.6667, 0.1715], ["Ga", 0.8333, 1.0, 0.1715], ["Ga", 0.6667, 0.1667, 0.1715], ["Ga", 0.8333, 0.5, 0.1715], ["Ga", 0.0, 0.8333, 0.1715], ["Ga", 1.0, 0.3333, 0.1715], ["N", 0.0, 0.5, 0.1856], ["N", 0.1667, 0.8333, 0.1856], ["N", 0.0, 0.0, 0.1856], ["N", 0.1667, 0.3333, 0.1856], ["N", 0.3333, 0.6667, 0.1856], ["N", 0.3333, 0.1667, 0.1856], ["N", 0.5, 0.5, 0.1856], ["N", 0.6667, 0.8333, 0.1856], ["N", 0.5, 0.0, 0.1856], ["N", 0.6667, 0.3333, 0.1856], ["N", 0.8333, 0.6667, 0.1856], ["N", 0.8333, 0.1667, 0.1856], ["Ga", 0.0, 0.5, 0.2287], ["Ga", 0.1667, 0.8333, 0.2287], ["Ga", 0.0, 0.0, 0.2287], ["Ga", 0.1667, 0.3333, 0.2287], ["Ga", 0.3333, 0.6667, 0.2287], ["Ga", 0.3333, 0.1667, 0.2287], ["Ga", 0.5, 0.5, 0.2287], ["Ga", 0.6667, 0.8333, 0.2287], ["Ga", 0.5, 0.0, 0.2287], ["Ga", 0.6667, 0.3333, 0.2287], ["Ga", 0.8333, 0.6667, 0.2287], ["Ga", 0.8333, 0.1667, 0.2287], ["N", 0.1667, 0.6667, 0.2428], ["N", 0.3333, 1.0, 0.2428], ["N", 0.1667, 0.1667, 0.2428], ["N", 0.3333, 0.5, 0.2428], ["N", 0.5, 0.8333, 0.2428], ["N", 0.5, 0.3333, 0.2428], ["N", 0.6667, 0.6667, 0.2428], ["N", 0.8333, 1.0, 0.2428], ["N", 0.6667, 0.1667, 0.2428], ["N", 0.8333, 0.5, 0.2428], ["N", 0.0, 0.8333, 0.2428], ["N", 1.0, 0.3333, 0.2428], ["H", 0.3333, 1.0, 0.2653], ["H", 0.1667, 0.1667, 0.2653], ["H", 0.3333, 0.5, 0.2653], ["H", 0.5, 0.8333, 0.2653], ["H", 0.6667, 0.6667, 0.2653], ["H", 0.6667, 0.1667, 0.2653], ["H", 0.8333, 0.5, 0.2653], ["H", 0.0, 0.8333, 0.2653], ["H", 1.0, 0.3333, 0.2653], ["O", 0.8363, 0.7165, 0.9572], ["O", 0.4458, 0.5057, 0.8125], ["O", 0.5678, 0.1242, 0.7101], ["O", 0.0826, 0.7351, 0.7561], ["O", 0.9831, 0.7405, 0.8605], ["O", 0.4267, 0.5798, 0.6725], ["Al", 0.8398, 0.5142, 0.6716], ["O", 0.0479, 0.4952, 0.9593], ["O", 0.995, 0.0422, 0.8695], ["O", 0.1504, 0.7012, 0.7051], ["Al", 0.8658, 0.0383, 0.8403], ["O", 0.4541, 0.7686, 0.7123], ["O", 0.5543, 0.326, 0.8675], ["O", 0.5296, 0.4483, 0.6544], ["Al", 0.1427, 0.5595, 0.7963], ["Al", 0.233, 0.1715, 0.7334], ["Al", 0.7554, 0.0136, 0.7717], ["O", 0.2826, 0.9396, 0.8031], ["Al", 0.2857, 0.432, 0.6877], ["O", 0.1672, 0.3179, 0.659], ["O", 0.0554, 0.8637, 0.9069], ["O", 0.8329, 0.2051, 0.9609], ["Al", 0.8216, 0.8027, 0.8007], ["O", 0.7896, 0.6338, 0.6582], ["O", 0.7545, 0.0471, 0.8124], ["Al", 0.3608, 0.7174, 0.8896], ["O", 0.9773, 0.7893, 0.8019], ["Al", 0.0011, 0.319, 0.9417], ["O", 0.5496, 0.9989, 0.9585], ["O", 0.8673, 0.5189, 0.71], ["O", 0.3855, 0.5912, 0.7543], ["O", 0.9837, 0.2794, 0.8534], ["Al", 0.6688, 0.1713, 0.9452], ["O", 0.0656, 0.1755, 0.7116], ["O", 0.3114, 0.7104, 0.6535], ["O", 0.3443, 0.2648, 0.9129], ["O", 0.189, 0.6817, 0.9078], ["Hf", 0.2579, 0.6745, 0.7387], ["O", 0.2738, 0.3223, 0.8564], ["O", 0.3369, 0.7231, 0.9609], ["O", 0.7735, 0.7657, 0.8992], ["Al", 0.0326, 0.1067, 0.7777], ["Al", 0.9148, 0.3847, 0.8446], ["O", 0.7565, 0.2922, 0.824], ["O", 0.5396, 0.3259, 0.8083], ["Al", 0.5021, 0.826, 0.9403], ["O", 0.1904, 0.2819, 0.761], ["O", 0.6126, 0.614, 0.7135], ["Al", 0.6688, 0.3837, 0.8364], ["O", 0.7668, 0.0633, 0.8739], ["Al", 0.3311, 0.4435, 0.7791], ["O", 0.6352, 0.4567, 0.918], ["O", 0.5512, 0.957, 0.6617], ["O", 0.9083, 0.325, 0.9101], ["O", 0.3348, 0.6162, 0.8596], ["Al", 0.1799, 0.1938, 0.9399], ["Al", 0.3336, 0.9826, 0.8408], ["O", 0.2055, 0.4496, 0.8069], ["O", 0.8407, 0.2631, 0.7142], ["O", 0.3292, 0.2056, 0.9624], ["O", 0.8621, 0.1373, 0.6621], ["Al", 0.5926, 0.5093, 0.7962], ["Al", 0.1243, 0.7776, 0.8858], ["Al", 0.6472, 0.1162, 0.8185], ["Al", 0.9356, 0.2043, 0.8892], ["Al", 0.6924, 0.3667, 0.895], ["Al", 0.9975, 0.6909, 0.7225], ["O", 0.6107, 0.2817, 0.9606], ["O", 0.5428, 0.0886, 0.7874], ["Al", 0.9099, 0.8487, 0.874], ["O", 0.6774, 0.6804, 0.779], ["O", 0.1542, 0.8415, 0.6557], ["O", 0.6005, 0.3667, 0.7049], ["O", 0.0869, 0.4953, 0.7598], ["O", 0.8639, 0.9388, 0.7761], ["Al", 0.0062, 0.8448, 0.9437], ["O", 0.9172, 0.1767, 0.766], ["O", 0.2719, 0.8419, 0.8643], ["O", 0.3455, 0.338, 0.7096], ["O", 0.5222, 0.0476, 0.8478], ["O", 0.3985, 0.1757, 0.7483], ["Al", 0.4134, 0.9034, 0.7807], ["Al", 0.3168, 0.4834, 0.8382], ["Al", 0.1675, 0.6644, 0.9461], ["O", 0.4871, 0.8936, 0.9034], ["O", 0.6364, 0.8049, 0.9584], ["O", 0.4182, 0.1533, 0.6527], ["Al", 0.3785, 0.2647, 0.8753], ["O", 0.5163, 0.4921, 0.9608], ["Al", 0.5136, 0.4341, 0.7259], ["O", 0.0002, 0.5457, 0.655], ["O", 0.1186, 0.7858, 0.9601], ["O", 0.5682, 0.8777, 0.7739], ["O", 0.6317, 0.1858, 0.907], ["Al", 0.6166, 0.6187, 0.6735], ["O", 0.0419, 0.1135, 0.8163], ["O", 0.2468, 0.0471, 0.7054], ["O", 0.1851, 0.4783, 0.7098], ["O", 0.3532, 0.9003, 0.7441], ["O", 0.6951, 0.3491, 0.7591], ["O", 0.4705, 0.6736, 0.916], ["Al", 0.4723, 0.7625, 0.6736], ["Hf", 0.6427, 0.6547, 0.9295], ["Al", 0.129, 0.8818, 0.7787], ["O", 0.2861, 0.7192, 0.7852], ["Al", 0.0272, 0.1591, 0.6742], ["O", 0.8176, 0.4427, 0.8667], ["Al", 0.3932, 0.049, 0.7234], ["O", 0.4849, 0.4288, 0.7635], ["O", 0.6452, 0.7858, 0.6594], ["Al", 0.5388, 0.3046, 0.6696], ["Al", 0.1573, 0.6911, 0.668], ["O", 0.2783, 0.1, 0.8546], ["O", 0.8172, 0.8528, 0.838], ["Hf", 0.5813, 0.7425, 0.7443], ["O", 0.7194, 0.9593, 0.7283], ["Al", 0.7342, 0.3424, 0.7234], ["Al", 0.6002, 0.0415, 0.8828], ["Hf", 0.0303, 0.3208, 0.7355], ["Al", 0.4861, 0.3343, 0.9426], ["O", 0.0137, 0.5444, 0.8225], ["Al", 0.5342, 0.2417, 0.7751], ["O", 0.0499, 0.2064, 0.9168], ["O", 0.9722, 0.8097, 0.7037], ["Hf", 0.6992, 0.0657, 0.6958], ["O", 0.0419, 0.0198, 0.6587], ["O", 0.1287, 0.0289, 0.7619], ["O", 0.0543, 0.0137, 0.958], ["O", 0.1445, 0.3129, 0.9622], ["Al", 0.9329, 0.6511, 0.8271], ["O", 0.7484, 0.5576, 0.8209], ["Al", 0.1445, 0.1467, 0.8473], ["Al", 0.1047, 0.9307, 0.6826], ["O", 0.7114, 0.3463, 0.6565]]}, "structure_after_r2scan": {"lattice_angstrom": [[9.567, 5.524, 0.0], [-9.567, 5.524, 0.0], [0.0, 0.0, 45.422]], "sites_fractional": [["Ga", 0.9978, 0.501, 0.6154], ["Ga", 0.1652, 0.8373, 0.6153], ["Ga", 0.0038, 1.0, 0.6178], ["Ga", 0.1694, 0.3326, 0.6181], ["Ga", 0.3295, 0.6677, 0.6152], ["Ga", 0.342, 0.1631, 0.6176], ["Ga", 0.4991, 0.4903, 0.6162], ["Ga", 0.6643, 0.8282, 0.619], ["Ga", 0.5016, 0.9944, 0.6225], ["Ga", 0.6705, 0.3313, 0.6157], ["Ga", 0.8259, 0.6643, 0.6175], ["Ga", 0.8337, 0.1615, 0.621], ["N", 0.1627, 0.6667, 0.6018], ["N", 0.3382, 0.9947, 0.6034], ["N", 0.1727, 0.1668, 0.6041], ["N", 0.3333, 0.4992, 0.6043], ["N", 0.5012, 0.8319, 0.6037], ["N", 0.5036, 0.3291, 0.6013], ["N", 0.6618, 0.6633, 0.6029], ["N", 0.8337, 0.9968, 0.6052], ["N", 0.6681, 0.1606, 0.6056], ["N", 0.8323, 0.501, 0.6023], ["N", 0.9942, 0.8311, 0.6034], ["N", 0.9989, 0.3309, 0.6052], ["Ga", 0.1661, 0.667, 0.5596], ["Ga", 0.3355, 0.9998, 0.5608], ["Ga", 0.1681, 0.1668, 0.5609], ["Ga", 0.3334, 0.4997, 0.5607], ["Ga", 0.501, 0.8345, 0.561], ["Ga", 0.5004, 0.3326, 0.5596], ["Ga", 0.6661, 0.6668, 0.5605], ["Ga", 0.833, 0.9994, 0.5615], ["Ga", 0.6663, 0.1644, 0.5617], ["Ga", 0.8328, 0.5005, 0.5599], ["Ga", 0.9986, 0.8329, 0.5604], ["Ga", 0.9993, 0.3322, 0.5612], ["N", 0.0, 0.5, 0.5464], ["N", 0.1667, 0.8333, 0.5464], ["N", 0.0, 0.0, 0.5464], ["N", 0.1667, 0.3333, 0.5464], ["N", 0.3333, 0.6667, 0.5464], ["N", 0.3333, 0.1667, 0.5464], ["N", 0.5, 0.5, 0.5464], ["N", 0.6667, 0.8333, 0.5464], ["N", 0.5, 0.0, 0.5464], ["N", 0.6667, 0.3333, 0.5464], ["N", 0.8333, 0.6667, 0.5464], ["N", 0.8333, 0.1667, 0.5464], ["Ga", 0.0, 0.5, 0.5033], ["Ga", 0.1667, 0.8333, 0.5033], ["Ga", 0.0, 0.0, 0.5033], ["Ga", 0.1667, 0.3333, 0.5033], ["Ga", 0.3333, 0.6667, 0.5033], ["Ga", 0.3333, 0.1667, 0.5033], ["Ga", 0.5, 0.5, 0.5033], ["Ga", 0.6667, 0.8333, 0.5033], ["Ga", 0.5, 0.0, 0.5033], ["Ga", 0.6667, 0.3333, 0.5033], ["Ga", 0.8333, 0.6667, 0.5033], ["Ga", 0.8333, 0.1667, 0.5033], ["N", 0.1667, 0.6667, 0.4893], ["N", 0.3333, 1.0, 0.4893], ["N", 0.1667, 0.1667, 0.4893], ["N", 0.3333, 0.5, 0.4893], ["N", 0.5, 0.8333, 0.4893], ["N", 0.5, 0.3333, 0.4893], ["N", 0.6667, 0.6667, 0.4893], ["N", 0.8333, 1.0, 0.4893], ["N", 0.6667, 0.1667, 0.4893], ["N", 0.8333, 0.5, 0.4893], ["N", 0.0, 0.8333, 0.4893], ["N", 1.0, 0.3333, 0.4893], ["Ga", 0.1667, 0.6667, 0.4462], ["Ga", 0.3333, 1.0, 0.4462], ["Ga", 0.1667, 0.1667, 0.4462], ["Ga", 0.3333, 0.5, 0.4462], ["Ga", 0.5, 0.8333, 0.4462], ["Ga", 0.5, 0.3333, 0.4462], ["Ga", 0.6667, 0.6667, 0.4462], ["Ga", 0.8333, 1.0, 0.4462], ["Ga", 0.6667, 0.1667, 0.4462], ["Ga", 0.8333, 0.5, 0.4462], ["Ga", 0.0, 0.8333, 0.4462], ["Ga", 1.0, 0.3333, 0.4462], ["N", 0.0, 0.5, 0.4321], ["N", 0.1667, 0.8333, 0.4321], ["N", 0.0, 0.0, 0.4321], ["N", 0.1667, 0.3333, 0.4321], ["N", 0.3333, 0.6667, 0.4321], ["N", 0.3333, 0.1667, 0.4321], ["N", 0.5, 0.5, 0.4321], ["N", 0.6667, 0.8333, 0.4321], ["N", 0.5, 0.0, 0.4321], ["N", 0.6667, 0.3333, 0.4321], ["N", 0.8333, 0.6667, 0.4321], ["N", 0.8333, 0.1667, 0.4321], ["Ga", 0.0, 0.5, 0.389], ["Ga", 0.1667, 0.8333, 0.389], ["Ga", 0.0, 0.0, 0.389], ["Ga", 0.1667, 0.3333, 0.389], ["Ga", 0.3333, 0.6667, 0.389], ["Ga", 0.3333, 0.1667, 0.389], ["Ga", 0.5, 0.5, 0.389], ["Ga", 0.6667, 0.8333, 0.389], ["Ga", 0.5, 0.0, 0.389], ["Ga", 0.6667, 0.3333, 0.389], ["Ga", 0.8333, 0.6667, 0.389], ["Ga", 0.8333, 0.1667, 0.389], ["N", 0.1667, 0.6667, 0.3749], ["N", 0.3333, 1.0, 0.3749], ["N", 0.1667, 0.1667, 0.3749], ["N", 0.3333, 0.5, 0.3749], ["N", 0.5, 0.8333, 0.3749], ["N", 0.5, 0.3333, 0.3749], ["N", 0.6667, 0.6667, 0.3749], ["N", 0.8333, 1.0, 0.3749], ["N", 0.6667, 0.1667, 0.3749], ["N", 0.8333, 0.5, 0.3749], ["N", 0.0, 0.8333, 0.3749], ["N", 1.0, 0.3333, 0.3749], ["H", 0.3333, 1.0, 0.3524], ["H", 0.1667, 0.1667, 0.3524], ["H", 0.3333, 0.5, 0.3524], ["H", 0.5, 0.8333, 0.3524], ["H", 0.6667, 0.6667, 0.3524], ["H", 0.6667, 0.1667, 0.3524], ["H", 0.8333, 0.5, 0.3524], ["H", 0.0, 0.8333, 0.3524], ["H", 1.0, 0.3333, 0.3524], ["Ga", 0.0015, 0.4976, 0.9995], ["Ga", 0.1628, 0.8327, 0.0004], ["Ga", 0.0068, 0.0083, 0.9991], ["Ga", 0.1677, 0.336, 0.0025], ["Ga", 0.3358, 0.676, 0.0005], ["Ga", 0.3324, 0.1708, 0.0012], ["Ga", 0.4994, 0.5014, 0.0012], ["Ga", 0.666, 0.8335, 0.999], ["Ga", 0.508, 0.0049, 0.9974], ["Ga", 0.6612, 0.3315, 0.9995], ["Ga", 0.8312, 0.6729, 0.9977], ["Ga", 0.8327, 0.1698, 0.0036], ["N", 0.1647, 0.6673, 0.0143], ["N", 0.3354, 0.0003, 0.0116], ["N", 0.1668, 0.169, 0.016], ["N", 0.3345, 0.5074, 0.0138], ["N", 0.5034, 0.8391, 0.0142], ["N", 0.5003, 0.3356, 0.0154], ["N", 0.667, 0.6691, 0.0142], ["N", 0.835, 0.0002, 0.0128], ["N", 0.664, 0.1688, 0.0153], ["N", 0.8334, 0.503, 0.0109], ["N", 0.9988, 0.8371, 0.0138], ["N", 0.0014, 0.3368, 0.0162], ["Ga", 0.1662, 0.6664, 0.0571], ["Ga", 0.3344, 1.0, 0.0561], ["Ga", 0.1662, 0.1663, 0.0579], ["Ga", 0.3338, 0.5014, 0.0571], ["Ga", 0.501, 0.8348, 0.0569], ["Ga", 0.5004, 0.3337, 0.0575], ["Ga", 0.6672, 0.6673, 0.0569], ["Ga", 0.8337, 0.9991, 0.0566], ["Ga", 0.6651, 0.1666, 0.0575], ["Ga", 0.8332, 0.5006, 0.0558], ["Ga", 0.9994, 0.8338, 0.0567], ["Ga", 0.0005, 0.3345, 0.0581], ["N", 0.0, 0.5, 0.0713], ["N", 0.1667, 0.8333, 0.0713], ["N", 0.0, 0.0, 0.0713], ["N", 0.1667, 0.3333, 0.0713], ["N", 0.3333, 0.6667, 0.0713], ["N", 0.3333, 0.1667, 0.0713], ["N", 0.5, 0.5, 0.0713], ["N", 0.6667, 0.8333, 0.0713], ["N", 0.5, 0.0, 0.0713], ["N", 0.6667, 0.3333, 0.0713], ["N", 0.8333, 0.6667, 0.0713], ["N", 0.8333, 0.1667, 0.0713], ["Ga", 0.0, 0.5, 0.1144], ["Ga", 0.1667, 0.8333, 0.1144], ["Ga", 0.0, 0.0, 0.1144], ["Ga", 0.1667, 0.3333, 0.1144], ["Ga", 0.3333, 0.6667, 0.1144], ["Ga", 0.3333, 0.1667, 0.1144], ["Ga", 0.5, 0.5, 0.1144], ["Ga", 0.6667, 0.8333, 0.1144], ["Ga", 0.5, 0.0, 0.1144], ["Ga", 0.6667, 0.3333, 0.1144], ["Ga", 0.8333, 0.6667, 0.1144], ["Ga", 0.8333, 0.1667, 0.1144], ["N", 0.1667, 0.6667, 0.1284], ["N", 0.3333, 1.0, 0.1284], ["N", 0.1667, 0.1667, 0.1284], ["N", 0.3333, 0.5, 0.1284], ["N", 0.5, 0.8333, 0.1284], ["N", 0.5, 0.3333, 0.1284], ["N", 0.6667, 0.6667, 0.1284], ["N", 0.8333, 1.0, 0.1284], ["N", 0.6667, 0.1667, 0.1284], ["N", 0.8333, 0.5, 0.1284], ["N", 0.0, 0.8333, 0.1284], ["N", 1.0, 0.3333, 0.1284], ["Ga", 0.1667, 0.6667, 0.1715], ["Ga", 0.3333, 1.0, 0.1715], ["Ga", 0.1667, 0.1667, 0.1715], ["Ga", 0.3333, 0.5, 0.1715], ["Ga", 0.5, 0.8333, 0.1715], ["Ga", 0.5, 0.3333, 0.1715], ["Ga", 0.6667, 0.6667, 0.1715], ["Ga", 0.8333, 1.0, 0.1715], ["Ga", 0.6667, 0.1667, 0.1715], ["Ga", 0.8333, 0.5, 0.1715], ["Ga", 0.0, 0.8333, 0.1715], ["Ga", 1.0, 0.3333, 0.1715], ["N", 0.0, 0.5, 0.1856], ["N", 0.1667, 0.8333, 0.1856], ["N", 0.0, 0.0, 0.1856], ["N", 0.1667, 0.3333, 0.1856], ["N", 0.3333, 0.6667, 0.1856], ["N", 0.3333, 0.1667, 0.1856], ["N", 0.5, 0.5, 0.1856], ["N", 0.6667, 0.8333, 0.1856], ["N", 0.5, 0.0, 0.1856], ["N", 0.6667, 0.3333, 0.1856], ["N", 0.8333, 0.6667, 0.1856], ["N", 0.8333, 0.1667, 0.1856], ["Ga", 0.0, 0.5, 0.2287], ["Ga", 0.1667, 0.8333, 0.2287], ["Ga", 0.0, 0.0, 0.2287], ["Ga", 0.1667, 0.3333, 0.2287], ["Ga", 0.3333, 0.6667, 0.2287], ["Ga", 0.3333, 0.1667, 0.2287], ["Ga", 0.5, 0.5, 0.2287], ["Ga", 0.6667, 0.8333, 0.2287], ["Ga", 0.5, 0.0, 0.2287], ["Ga", 0.6667, 0.3333, 0.2287], ["Ga", 0.8333, 0.6667, 0.2287], ["Ga", 0.8333, 0.1667, 0.2287], ["N", 0.1667, 0.6667, 0.2428], ["N", 0.3333, 1.0, 0.2428], ["N", 0.1667, 0.1667, 0.2428], ["N", 0.3333, 0.5, 0.2428], ["N", 0.5, 0.8333, 0.2428], ["N", 0.5, 0.3333, 0.2428], ["N", 0.6667, 0.6667, 0.2428], ["N", 0.8333, 1.0, 0.2428], ["N", 0.6667, 0.1667, 0.2428], ["N", 0.8333, 0.5, 0.2428], ["N", 0.0, 0.8333, 0.2428], ["N", 1.0, 0.3333, 0.2428], ["H", 0.3333, 1.0, 0.2653], ["H", 0.1667, 0.1667, 0.2653], ["H", 0.3333, 0.5, 0.2653], ["H", 0.5, 0.8333, 0.2653], ["H", 0.6667, 0.6667, 0.2653], ["H", 0.6667, 0.1667, 0.2653], ["H", 0.8333, 0.5, 0.2653], ["H", 0.0, 0.8333, 0.2653], ["H", 1.0, 0.3333, 0.2653], ["O", 0.8299, 0.719, 0.9577], ["O", 0.4308, 0.5104, 0.8128], ["O", 0.5484, 0.1241, 0.7085], ["O", 0.0674, 0.7448, 0.7563], ["O", 0.9673, 0.7441, 0.8609], ["O", 0.4194, 0.5846, 0.6727], ["Al", 0.8353, 0.5183, 0.6714], ["O", 0.0451, 0.4966, 0.9585], ["O", 0.9729, 0.0484, 0.8705], ["O", 0.1399, 0.7095, 0.7054], ["Al", 0.8407, 0.0331, 0.8404], ["O", 0.4437, 0.7752, 0.7121], ["O", 0.5353, 0.335, 0.866], ["O", 0.5263, 0.4539, 0.6549], ["Al", 0.1285, 0.5685, 0.7965], ["Al", 0.2182, 0.1791, 0.7336], ["Al", 0.74, 0.0213, 0.7719], ["O", 0.2699, 0.9512, 0.8023], ["Al", 0.2759, 0.4389, 0.6881], ["O", 0.1601, 0.3228, 0.6592], ["O", 0.0436, 0.8678, 0.907], ["O", 0.8355, 0.2094, 0.9651], ["Al", 0.8071, 0.8081, 0.8008], ["O", 0.7858, 0.6375, 0.658], ["O", 0.7363, 0.0514, 0.8126], ["Al", 0.3533, 0.7165, 0.8911], ["O", 0.9652, 0.8, 0.8024], ["Al", 0.9931, 0.3139, 0.9438], ["O", 0.5599, 0.0127, 0.957], ["O", 0.8606, 0.529, 0.7099], ["O", 0.3742, 0.6013, 0.7547], ["O", 0.9763, 0.3029, 0.8586], ["Al", 0.6908, 0.1919, 0.9414], ["O", 0.0555, 0.1828, 0.712], ["O", 0.306, 0.7165, 0.6536], ["O", 0.3321, 0.2671, 0.913], ["O", 0.1804, 0.687, 0.9074], ["Hf", 0.2487, 0.6842, 0.7389], ["O", 0.2556, 0.3296, 0.8571], ["O", 0.333, 0.7337, 0.9611], ["O", 0.7613, 0.7709, 0.8999], ["Al", 0.0164, 0.115, 0.7785], ["Al", 0.9013, 0.3948, 0.8456], ["O", 0.7449, 0.2997, 0.8246], ["O", 0.528, 0.3331, 0.8077], ["Al", 0.4998, 0.8368, 0.9404], ["O", 0.176, 0.2917, 0.7615], ["O", 0.6037, 0.6196, 0.7139], ["Al", 0.6559, 0.3914, 0.836], ["O", 0.7468, 0.066, 0.8728], ["Al", 0.3182, 0.4528, 0.7792], ["O", 0.6196, 0.4605, 0.9174], ["O", 0.5467, 0.9612, 0.6612], ["O", 0.8556, 0.2837, 0.9162], ["O", 0.3262, 0.6236, 0.8601], ["Al", 0.1755, 0.1979, 0.9398], ["Al", 0.3158, 0.9921, 0.8402], ["O", 0.1916, 0.4588, 0.8071], ["O", 0.8275, 0.2718, 0.7145], ["O", 0.3262, 0.2066, 0.9624], ["O", 0.8553, 0.1444, 0.6623], ["Al", 0.5778, 0.5154, 0.7963], ["Al", 0.1122, 0.7826, 0.8854], ["Al", 0.6327, 0.1245, 0.8185], ["Al", 0.9154, 0.1973, 0.8902], ["Al", 0.6648, 0.3657, 0.8936], ["Al", 0.9875, 0.7019, 0.7225], ["O", 0.6181, 0.2913, 0.9594], ["O", 0.5322, 0.0974, 0.7868], ["Al", 0.8955, 0.852, 0.8746], ["O", 0.6633, 0.6866, 0.7793], ["O", 0.1475, 0.8458, 0.656], ["O", 0.5924, 0.3739, 0.7056], ["O", 0.0744, 0.5038, 0.7598], ["O", 0.8479, 0.946, 0.7769], ["Al", 0.9984, 0.8475, 0.9439], ["O", 0.9025, 0.1846, 0.7661], ["O", 0.2547, 0.852, 0.8632], ["O", 0.3344, 0.3456, 0.7102], ["O", 0.5047, 0.0562, 0.8471], ["O", 0.3865, 0.1838, 0.7481], ["Al", 0.4001, 0.9122, 0.7807], ["Al", 0.3018, 0.4898, 0.8383], ["Al", 0.1626, 0.6691, 0.9458], ["O", 0.4753, 0.8948, 0.903], ["O", 0.6293, 0.8072, 0.9589], ["O", 0.4049, 0.1598, 0.6541], ["Al", 0.3603, 0.2701, 0.875], ["O", 0.5101, 0.4928, 0.9614], ["Al", 0.5025, 0.4396, 0.7263], ["O", 0.9964, 0.5493, 0.6552], ["O", 0.1106, 0.787, 0.9602], ["O", 0.5532, 0.8836, 0.7736], ["O", 0.6023, 0.187, 0.9053], ["Al", 0.6101, 0.6228, 0.674], ["O", 0.0194, 0.1217, 0.8175], ["O", 0.2317, 0.0529, 0.7059], ["O", 0.1737, 0.4853, 0.7095], ["O", 0.3407, 0.9081, 0.7441], ["O", 0.6849, 0.3595, 0.7595], ["O", 0.4601, 0.6757, 0.9171], ["Al", 0.4668, 0.7679, 0.6738], ["Hf", 0.632, 0.6569, 0.93], ["Al", 0.1152, 0.8918, 0.7787], ["O", 0.2715, 0.7282, 0.7854], ["Al", 0.0191, 0.1646, 0.6746], ["O", 0.8008, 0.4459, 0.868], ["Al", 0.3789, 0.056, 0.7233], ["O", 0.4712, 0.4376, 0.7636], ["O", 0.639, 0.788, 0.6593], ["Al", 0.532, 0.3082, 0.6705], ["Al", 0.1522, 0.6961, 0.6685], ["O", 0.2572, 0.1069, 0.8543], ["O", 0.8006, 0.8537, 0.8384], ["Hf", 0.5712, 0.75, 0.7446], ["O", 0.7077, 0.9689, 0.7285], ["Al", 0.7305, 0.3591, 0.7242], ["Al", 0.5786, 0.045, 0.882], ["Hf", 0.0197, 0.33, 0.7358], ["Al", 0.4809, 0.3355, 0.9428], ["O", 0.9991, 0.5524, 0.8227], ["Al", 0.5226, 0.2494, 0.7747], ["O", 0.0426, 0.217, 0.9172], ["O", 0.9601, 0.8173, 0.7032], ["Hf", 0.6877, 0.075, 0.696], ["O", 0.0347, 0.0262, 0.6587], ["O", 0.1143, 0.0397, 0.7627], ["O", 0.0485, 0.0172, 0.9581], ["O", 0.141, 0.3129, 0.9631], ["Al", 0.9204, 0.6601, 0.8269], ["O", 0.7356, 0.5653, 0.821], ["Al", 0.1236, 0.1555, 0.8481], ["Al", 0.0956, 0.9362, 0.6824], ["O", 0.7047, 0.3496, 0.6571]]}, "definitions": "The barrier for holes is the channel's valence edge less the insulator's, and that for electrons is the insulator's conduction edge less the channel's. By our own rule, the glass's valence edge passes over one filled level for every 20 anions, which in oxides usually puts it 0.2 to 0.7 eV under the highest, and with nitrogen can put it further. Its conduction edge passes over up to as many empty levels that are spread over fewer than ten atoms.", "run_times": ["r²SCAN and HSE06 on the channel's crystal (4 atoms): 11 s on 16 vCPUs (Intel Xeon).", "melt, quench and vibrations of the glass with PET-MAD, 6 runs (120 atoms): 1,011 to 3,952 s each on 4 vCPUs (AMD EPYC, Intel Xeon).", "r²SCAN relaxation of the glass in the DFT code, 6 runs (120 atoms): 106 to 282 s each on 16 vCPUs (AMD EPYC, Intel Xeon).", "levels of the glass in the DFT code, once with HSE06 and twice with dielectric-dependent PBE0, 6 runs (120 atoms): 231 to 403 s each on 16 vCPUs (AMD EPYC, Intel Xeon).", "melt and quench of the insulator on the channel with PET-MAD, 10 runs (302 atoms): 782 to 4,257 s each on 16 vCPUs (AMD EPYC, Intel Xeon).", "r²SCAN relaxation of the stack in the DFT code, 10 runs (392 atoms): 305 to 552 s each on 16 vCPUs (AMD EPYC, Intel Xeon)."]}